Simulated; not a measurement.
{"formula": "Ti6SnBi2", "space_group": "P-62m", "property": "plasma frequency and Fermi velocity", "method": {"name": "r²SCAN", "program": "The DFT code and BoltzTraP2 26.3.1", "known_error": "In our tests on 28 metals, its plasma frequencies missed the measured ones by 13% in the median and were mostly too high, most of all in the magnets Fe and FeSn, at 1.7 and 2.6 times the measured."}, "notes": ["BoltzTraP2 interpolated the bands from 108 irreducible k-points. The sums over the Fermi surface are at 300 K, without spin–orbit coupling. The plasma frequency is Drude's, unscreened. All electrons are taken to have one mean free path λ, which isn't calculated. Correlations that make electrons heavier are left out."], "structure": {"cell": {"a": 7.278, "c": 3.89}, "sites": [["Ti", "3f", 0.397, 0, 0], ["Ti", "3g", 0.7521, 0, 0.5], ["Sn", "1a", 0, 0, 0], ["Bi", "2d", "1/3", "2/3", 0.5]], "relaxed_in": "r²SCAN", "starting_structure": "a calculated one from the Alexandria database"}, "values": {"plasma_frequency_eV": 1.35, "rms_fermi_velocity_1e5_m_per_s": 2.03, "resistivity_times_mean_free_path_1e-16_ohm_m2": 56.1, "lowest_plasma_frequency_eV": 1.28, "highest_plasma_frequency_eV": 1.49, "resistivity_times_mean_free_path_along_best_axis_1e-16_ohm_m2": 44.1, "resistivity_times_mean_free_path_along_worst_axis_1e-16_ohm_m2": 64.8}, "ground_state": {"method": "r²SCAN", "program": "dft", "energy_above_hull_meV_per_atom": 99, "magnetic_order": "none"}, "notes_on_the_results": {"notes": ["The plasma frequency is 1.28 eV in the ab plane and 1.49 along c, with a root mean square of 1.35. On their own k-mesh, these sums have 0.34 states per eV and atom at the Fermi level.", "The resistivity times λ is 64.8 × 10⁻¹⁶ Ω m² in the ab plane and 44.1 along c, with a harmonic mean of 56.1."]}, "run_times": {"this_property": ["r²SCAN single point with band energies, 2 runs (9 atoms, 360 k-points): 33 s (bands at 56 k-points) and 43 s (bands at 108 k-points) on 4 vCPUs (Intel Xeon).", "r²SCAN single point with band energies (9 atoms, 360 k-points, bands at 320 k-points): 16 s on 16 vCPUs (AMD EPYC).", "BoltzTraP2, band interpolation and Boltzmann transport, 2 runs (9 atoms, 7 bands): 4 s (56 irreducible k-points) and 5 s (108 irreducible k-points) on 4 vCPUs (AMD EPYC).", "Together these used 9.9 vCPU-minutes."]}}